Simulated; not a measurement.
{"formula": "LiTlNd2Mo4O16", "space_group": "C2/c", "property": "point defect", "of": {"defect": "Li vacancy"}, "method": {"name": "HSE06 supercell at one k-point, with the atoms held where r²SCAN left them after a search in PBEsol, and corrected for its size", "program": "VASP 6.6.1, with our DFT code for the band gap and the permittivities, and pydefect 0.10.1 for the correction", "known_error": "This sort of defect wasn't checked systematically, but donors' levels deeper than 0.1 eV were 0.3 eV from measured ones on average, and anion vacancies' 0.5 eV; it binds localised holes less deeply than our study in r²SCAN, by up to 2 eV in the widest gaps."}, "notes": ["Charges from +1 to −1 were calculated, in a supercell of 144 atoms whose images lie 10.3 Å apart. There, at one mean-value k-point, away from Γ, VASP relaxed seven defect structures with PBEsol, and then, with r²SCAN, the best at each charge that the defect held. A relaxation stops, often at its first step in the second functional, once it is predicted to gain under 4 meV more in the first or 8 meV in the second, and that gain is counted. One that runs out of steps may have up to 50 meV left. The size correction (after Kumagai and Oba) uses a static permittivity of 11.8 to 16.1 by axis.", "In such a compound of Mo and Tl, HSE06's gap may be too wide as well as too narrow, and the levels' depths err with it.", "The remaining notes are on the crystal's structure and ground state.", "Nd is calculated as trivalent, with its 4f electrons held in the core, so their moment and levels are left out. Its PAW file is pslibrary's, regenerated with an added f projector that was set by agreement with VASP.", "The gap in r²SCAN is usually too narrow, but the 4f levels that are left out, above all Pr's and Tb's, can really lie inside a wide gap, and make the real one narrower still.", "The ground state's values with spin–orbit coupling are our DFT code's without it, plus the changes that VASP finds in r²SCAN, since our DFT code can't add it with our PAW files that hold 4f electrons in the core."], "caution": "Some of these results are doubtful; see the notes after them.", "structure": {"cell": {"a": 5.331, "b": 12.956, "c": 19.656, "beta": 93.43}, "sites": [["Li", "4e", 0, 0.1848, 0.25], ["Tl", "4e", 0, 0.4649, 0.25], ["Nd", "8f", -0.0001, 0.3536, 0.0337], ["Mo", "8f", 0.0127, 0.2474, 0.6495], ["Mo", "8f", 0.0168, 0.0621, 0.0929], ["O", "8f", 0.1024, 0.0936, 0.3298], ["O", "8f", 0.1263, 0.3635, 0.8296], ["O", "8f", 0.1509, 0.1658, 0.0431], ["O", "8f", 0.1704, 0.2611, 0.5694], ["O", "8f", 0.2222, 0.044, 0.6022], ["O", "8f", 0.231, 0.2119, 0.715], ["O", "8f", 0.235, 0.1561, 0.8651], ["O", "8f", 0.2452, 0.4802, 0.5401]], "relaxed_in": "r²SCAN", "starting_structure": "a calculated one from the Materials Project"}, "values": {"host_band_gap_eV": 3.81, "stable_charges": [0, -1], "further_charges_may_be_stable": true, "transition_levels": [{"charges": "0/-1", "above_valence_band_eV": 0.61, "below_conduction_band_eV": 3.2}]}, "ground_state": {"method": "r²SCAN", "program": "our DFT code", "energy_above_hull_meV_per_atom": 0, "magnetic_order_without_4f_moments": "none"}, "notes_on_the_results": {"notes": ["VASP then ran HSE06 on three of the defect's structures and on the perfect cell, with the atoms held. Those are the states that were stable in r²SCAN or might become so, and the hybrid hasn't tested any other charge. The valence-band top is the perfect cell's highest level, moved by r²SCAN's step from its k-point to the true top, and the gap of 3.8 eV is HSE06's by our DFT code. These values leave out spin–orbit coupling, which hardly changes the ground state's gap. The 4f electrons of Nd are held in the core, so any band edge, level or trapping that they would bring is left out.", "As the Fermi level rises through the gap, the defect's charge goes from 0 to −1. (0/−1) lies 0.61 eV above the valence-band top and 3.20 eV below the conduction-band bottom. No positive state was found to be stable in the gap (but no starting structure put a second hole into the first one's distortion).", "Counting from the valence-band top, the study from r²SCAN's energies, in the same gap, has (0/−1) at 0.98 eV. That study's energy at a charge of 0 isn't plain r²SCAN's, whose self-interaction tends to spread a carrier. The trapped hole's energy is taken from its orbital, as calculated in the same structure without that carrier.", "At a charge of −1, its 4 nearest O (at first 2.01 to 2.05 Å away) move about 0.15 Å outwards. At a charge of 0, with one unpaired electron and 47% of the atoms' spin on one Tl, its 4 nearest O (at first 2.01 to 2.05 Å away) move by up to 0.3 Å outwards.", "With self-interaction taken out, the study in r²SCAN traps a hole 0.98 eV from the valence-band top, at a charge of 0. Methods can differ by half an eV or more on such a carrier, even on one structure.", "At a charge of +1, r²SCAN's own state would be stable. It is left out, since this method can't put a further hole's energy on the same footing as the trapped first one's, so the defect may well turn positive."]}, "run_times": {"this_property": ["Our DFT code, r²SCAN single point, 2 runs (48 atoms): 14 s (20 k-points) and 26 s (75 k-points) on 16 vCPUs (Intel Xeon).", "Our DFT code, HSE06 single point with band energies (48 atoms, 12 k-points, bands at 2 k-points): 4.5 min on 32 vCPUs (Intel Xeon).", "Our DFT code, r²SCAN single point with band energies (48 atoms, 45 k-points, bands at 4 k-points): 31 s on 16 vCPUs (Intel Xeon).", "Our DFT code, r²SCAN DFPT Γ-point phonons, permittivity and Born charges with their ground state (48 atoms, 20 k-points, 72-point k-mesh for the field's response in a reduced basis): 1.8 h on 16 vCPUs (Intel Xeon).", "pydefect, finite-size charge corrections, 15 runs: 2 to 6 s each on 4 vCPUs, summing to 45 s.", "Its runs, timed or not, include those on the perfect crystal, and the semilocal search for the defect's structures."]}}